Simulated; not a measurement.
{"formula": "TiNi4Si2", "space_group": "P4_2/mnm", "property": "magnetic ground state among collinear orders", "method": {"name": "r²SCAN", "program": "dft", "known_error": "On metals with no moment on V to Ni or in an f shell in our tests, it told rightly whether a magnet has a net moment or is an antiferromagnet in 4 of 7, gave moments to 7 of 18 that have no magnetic order, and made weak magnets' moments several times too large. Its competing phases and elements may have used any of our builds. Put on one zero, their energies agreed within 0.13 meV per atom in nine of ten, but about one magnetic run in fifty ended in another state."}, "notes": ["The moments are spins alone, and a site's is that within a sphere whose radius is about 0.4 of its atom's shortest bond."], "caution": "Some of these results are doubtful; see the notes after them.", "structure": {"cell": {"a": 6.771, "c": 3.637}, "sites": [["Ti", "2a", 0, 0, 0], ["Ni", "8i", 0.1579, 0.5899, 0], ["Si", "4f", 0.2809, 0.2809, 0]], "relaxed_in": "r²SCAN", "starting_structure": "a calculated one from the Alexandria database"}, "values": {"magnetic_order": "antiferromagnetic", "kind_of_order_is_decided_in_this_method": true, "net_moment_μB_per_formula_unit": 0.0, "site_moments_μB": {"Ti": [0.5, -0.5]}, "list_of_orders": [{"order": "the ground state's order (spins opposed in all of the Ti–Ti pairs at 3.64 Å, half at 5.12 Å and half at 6.77 Å)", "energy_meV_per_magnetic_atom": -11.4}, {"order": "spins opposed in all of the Ti–Ti pairs at 3.64 Å, half at 5.12 Å and all at 6.77 Å", "energy_meV_per_magnetic_atom": -11.4}, {"order": "spins opposed in all of the Ti–Ti pairs at 3.64 Å, half at 5.12 Å and none at 6.77 Å", "energy_meV_per_magnetic_atom": -11.2}, {"order": "spins opposed in none of the Ti–Ti pairs at 3.64 Å, all at 5.12 Å and none at 6.77 Å", "energy_meV_per_magnetic_atom": -7.2}, {"order": "parallel spins (0.2 μB on Ti)", "energy_meV_per_magnetic_atom": 0}]}, "ground_state": {"method": "r²SCAN", "program": "dft", "energy_above_hull_meV_per_atom": 109}, "notes_on_the_results": {"notes": ["By their coarse meshes of k-points, the list's energies can be several meV off.", "Spins are opposed in all of the Ti–Ti pairs at 3.64 Å and in half at 5.12 Å. The spins form alternating (101) layers, 3.2 Å apart. DFT often gives a metal weak moments that the real one lacks, so this one's may not be real.", "This is the lowest state found from ten collinear starts. The list's distances and energies, per Ti, are from rougher runs with fewer k-points, on the structure relaxed from parallel spins. With the full k-points, and relaxed only where that promised a gain, this state lies 12.5 meV per Ti below parallel spins. Relaxing this order promised next to no gain, so its structure is the one to which the parallel start relaxed. The list leaves out further states, from −6.8 up."]}}